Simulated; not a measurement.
{"formula": "AgInSe2", "space_group": "R-3m", "property": "electric field gradients and quadrupole couplings", "method": {"name": "r²SCAN", "program": "dft", "known_error": "In our tests on 74 crystals, 83 quadrupole couplings of various elements lay typically 10% from the measured ones, and within 25% four times in five, though small ones can be far off."}, "notes": ["The gradients are for atoms at rest. Vzz is the tensor's principal value of largest size. A coupling is the size of eQVzz/h, for the isotope's tabulated quadrupole moment Q (Stone, IAEA, INDC(NDS)-0833, 2021).", "Spin–orbit coupling is left out, which can move the gradients at and beside In. In our tests it moved some heavy elements' by next to nothing, and Bi's in Bi₂Se₃ by over half.", "The remaining notes are on the crystal's structure and ground state.", "A real form can lie above another if it is made at high pressure or temperature. DFT can also misrank two forms, as r²SCAN puts rutile above anatase, and hcp Co above bcc.", "r²SCAN puts Cu's and Ag's filled d levels too high, so such a compound's gap is typically 0.6 to 1.1 eV too narrow, and can close."], "caution": "Some of these results are doubtful; see the notes after them.", "structure": {"cell": {"a": 3.964, "c": 19.891}, "sites": [["Ag", "3a", 0, 0, 0], ["In", "3b", 0, 0, 0.5], ["Se", "6c", 0, 0, 0.2464]], "relaxed_in": "r²SCAN", "starting_structure": "a calculated one from the Materials Project"}, "values": {"sites": {"Ag": {"Vzz_1e21_V_per_m2": 0.27, "asymmetry": 0.0}, "In": {"Vzz_1e21_V_per_m2": 0.15, "asymmetry": 0.0, "Vzz_axis": "along c", "isotope": "115In", "quadrupole_coupling_size_MHz": 2.75, "highest_NQR_line_MHz": 0.458}, "Se": {"Vzz_1e21_V_per_m2": -1.11, "asymmetry": 0.0}}}, "ground_state": {"method": "r²SCAN", "program": "dft", "energy_above_hull_meV_per_atom": 66, "magnetic_order": "none"}, "notes_on_the_results": {"notes": ["By Löwdin's projections, In's p orbital along the axis of Vzz holds 0.54 electrons, and the two across it 0.52 each on average. These counts move charge from anions to cations, so they compare only between sites with like neighbours, and to about 0.03 electron. So small an imbalance says little about the gradient.", "At Ag and Se, a coarser mesh of k-points may change the gradient by up to a quarter, or by 0.04 × 10²¹ V/m² where it is small.", "The remaining notes are on the crystal's structure and ground state.", "The crystal lies 66 meV per atom above another structure of this formula, a measured one (COD 1509409) in space group I-42d."]}, "run_times": {"this_property": ["r²SCAN single point with electric field gradients, 2 runs (4 atoms): 12 s (5,324 k-points) and 17 s (10,976 k-points) on 16 vCPUs (AMD EPYC).", "r²SCAN single point (4 atoms, 2,704 k-points): 42 s on 4 vCPUs (Intel Xeon).", "Together these used 11 vCPU-minutes."]}}